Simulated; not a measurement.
{"formula": "In2O3", "space_group": "Ia-3", "property": "relaxed structure and ground state", "method": {"name": "SCAN", "program": "VASP 6.6.1", "in_general": "The crystal is relaxed with density functional theory in VASP, a plane-wave PAW code, using SCAN, a meta-GGA functional, with spin. DFT starts from a learned potential's guess (PET-MAD or PET-OMat) where that lies near the starting structure, and from the starting structure too where the guess goes far. A few collinear magnetic orders are tried wherever a moment survives, and the relaxation keeps the starting symmetry unless such an order lowers it. All this is at 0 K, for perfectly ordered crystals, without zero-point energy, spin–orbit coupling, a Hubbard U or long-range dispersion forces. VASP gives the energies, forces and stresses, and our own optimiser moves the atoms and the cell, with the stress corrected for the finite cutoff."}, "values": {"volume_Å3_per_atom": 13.03, "density_g_per_cm3": 7.07, "formation_energy_eV_per_atom": -1.837, "band_gap_eV": 1.59, "least_direct_gap_eV": 1.59, "magnetic_order": "none"}, "structure": {"cell": {"a": 10.14}, "sites": [["In", "8a", 0, 0, 0], ["In", "24d", 0.2835, 0, 0.25], ["O", "48e", 0.0956, 0.1403, 0.6319]], "relaxed_in": "SCAN", "starting_structure": "a measured one from the Crystallography Open Database", "before_relaxation": {"space_group": "Ia-3", "cell": {"a": 10.117}, "sites": [["In", "8a", 0, 0, 0], ["In", "24d", 0.2837, 0, 0.25], ["O", "48e", 0.0942, 0.1412, 0.6296]]}}, "measured": ["Measured at an unlisted temperature: a = 10.117 Å (Marezio, Acta Crystallographica, 1966; COD 2310009). The relaxed volume is 0.7% larger. In the measured cell, the relaxed fractional coordinates put every atom within 0.03 Å of its measured place."], "notes_on_the_results": {"notes": ["Relaxed In₂O₃: space group Ia-3, 40 atoms in the primitive cell, 13.03 Å³ per atom, 7.07 g/cm³", "Neighbours: In1 has 6 O at 2.18 Å [InO₆ octahedron, angles 81 to 99°]. In2 has 6 O (2 at 2.13, 2 at 2.20 and 2 at 2.23 Å). O has 4 In at 2.13 to 2.23 Å. The shortest In–In distance is 3.35 Å.", "Formation energy: −1.837 eV per atom, from tetragonal In (space group I4/mmm) and O₂ molecules.", "Magnetism: no moments survive from a start with parallel spins.", "Band gap (SCAN): 1.59 eV, direct, at Γ."]}, "run_times": {"this_calculation": ["The learned potential PET-MAD, first guess at the structure, which DFT may not use (40 atoms): 16 s on 4 vCPUs (Intel Xeon).", "VASP, SCAN single point (40 atoms, 3×3×3 k-mesh, spin-polarised, light settings): 39 min on 4 vCPUs (AMD EPYC).", "VASP, SCAN single point (40 atoms, 4×4×4 k-mesh): 11 min on 16 vCPUs (Intel Xeon).", "The learned potential PET-OMat, finite-difference Hessian to precondition DFT's relaxation (40 atoms): 17 s on 4 vCPUs (Intel Xeon).", "VASP, SCAN relaxation (40 atoms, 3×3×3 k-mesh, 3 steps): 11 min on 16 vCPUs (AMD EPYC).", "VASP, SCAN single point with band energies (40 atoms, 3×3×3 k-mesh, bands at 27 k-points): 24 min on 16 vCPUs (Intel Xeon).", "Together these used 15 vCPU-hours."]}}